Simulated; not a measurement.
{"property": "formation energy and charge levels of a defect in a 2D semiconductor or insulator", "host": "monolayer SnS₂ (1T)", "formula": "SnS2", "defect": "P on a site of S beside a vacancy on a site of S in the same plane of atoms", "symbol": "P_S–v_S", "series": ["Atoms on a site of S, beside a vacancy on a site of S in the same plane of atoms, in monolayer SnS₂, with what is put in changing", "Monolayers with P on the site of an anion beside a vacancy on the site of an anion in the same plane of atoms, with the host changing"], "method": "Plane-wave PAW DFT in our DFT code, on a free-standing monolayer that repeats only in its plane, with no symmetry and no vibrations. r²SCAN+rVV10 made 62 rough relaxations in a cell of 36 sites at one k-point, from different sites, remade bonds, random moves and net spins, and from the lowest neutral shapes among 120 relaxations in a learned potential. The search had no starts from the learned potential PET-MAD. In 3,051 other cases its starts gave a neutral form over 0.1 eV (4% of a typical gap) below the other first starts' in 1.0%, and such a form of another defect in 2.4%. That test covered only neutral states. r²SCAN+rVV10 relaxed the lowest few at each charge in the main cell of 108 sites at Γ, and HSE06, which has no dispersion here, relaxed the lowest few of those, and each charge's shape at the next. r²SCAN+rVV10 also tried HSE06's lowest. rev-vdW-DF2 relaxed only r²SCAN+rVV10's lowest, or failing that HSE06's. Each of these three functionals has its own lattice, which is held. Forces were brought under 0.025 eV/Å. The charges from −2 to +2 were tried. The screened hybrid is a single point on HSE06's structure. It is r²SCAN with a share of exact exchange that follows the sheet's calculated screening, from 13% at short range to 100% at long range. Spin–orbit coupling is only in the values that name it, which are single points with any moment along the normal. Each listed charge's lowest state in the main cell was tested by our DFT code's search for lower electronic states. A charged cell is corrected to a lone defect by our own form of the dielectric-slab correction (after Komsa and others, Phys. Rev. X 4, 031044), with r²SCAN+rVV10's static polarisabilities and the far atoms' potentials.", "lab_check_and_known_error": "This kind missed its lab check for levels, sites and ionisation energies, and passed it for the type of doping. The levels were measured by tunnelling in Mo and W dichalcogenides on substrates, while these sheets are free, and are themselves uncertain by 0.1 to 0.35 eV. With spin–orbit shifts added, HSE06's one-electron levels missed 21 measured depths by 0.30 eV on average (14% of the gap, against a mark of 10%), mostly by being shallower, and ordered 87% of clearly different pairs rightly. Its charge transition levels missed 12 by 0.29 eV (15%), the screened hybrid's by 0.27 (14%), and both ordered only 55% rightly. HSE06 had the measured type of doping in 24 of 26 cases, and the site, shape or spin in 10 of 14, some of them measured on thicker crystals, and two hosts' ionisation energies missed by 3% on average. Before doubtful measurements were set aside those were 25 of 29, 10 of 15 and, for three hosts, 6%. No formation energy was checked against a measurement. In r²SCAN+rVV10, and mostly in Mo and W dichalcogenides, a cell about twice as large moved formation energies and levels by 0.02 eV on average (under 1% of the mean energy or gap), though a shallow carrier's can move by 0.2. In that functional VASP repeated 49 formation energies to 0.02 eV on average (0.7% of their mean size), and 99 levels to under 0.01 eV (0.3% of the gap). In 59 cases from across this kind, a search with three times the starts found an HSE06 state that was over 0.1 eV lower (4% of a typical gap) at 10 of 195 charges, by up to 0.85 eV, though at none in a Mo or W dichalcogenide.", "definitions": "A defect counts as named while its guests stay near their sites and no other atom leaves its own by most of a bond. Other defects of the same atoms, such as swaps, weren't searched in full. Charge transition levels are thermodynamic, between the lowest shapes and spins found at each charge, and include the weakly screened energy of charging a sheet in vacuum. Of the band gaps, only the screened hybrid's and G₀W₀'s have that energy too, so a level just beyond another method's edge (a negative depth) can be inside a free sheet's gap. The screened hybrid's depths can be a few tenths of an eV too large, as its gap is mostly wider than G₀W₀'s and lacks spin–orbit coupling. A substrate or a dielectric would narrow the gap, and make donors and acceptors shallower. A carrier spreads over the cell if its mean weight on the outer half of the atoms is over 60% of that on all. A charge that is only such a carrier isn't counted, and a method that doesn't hold a charge has no value for its levels. A defect that is positive at mid-gap acts as a donor, and one that is negative as an acceptor, while a neutral one may still be a deep trap. There two charges are given where a level lies within 0.1 eV, and a neutral defect's spread carrier counts as given up. The screening length is 2π times the in-plane polarisability. One-electron levels are Kohn–Sham eigenvalues above that method's valence band, aligned by the far atoms with no charge correction. They're among the ten bands on either side of the last filled one, less those that spread over the cell. Without spin or spin–orbit coupling each holds two electrons. HSE06's solid reservoirs have r²SCAN+rVV10's cells, which are scaled to its own minimum unless they hold layers, chains or molecules. In a limit that is rich in one of the host's elements, the monolayer sets the other's, and no further compound is considered. A method in which the monolayer is unstable against its elements has no such limits. Heights count from the bent sheet, and nearest atoms are in Å from the defect's middle, with z along the normal. Moments are Hirshfeld's. A small v is a vacancy.", "notes": ["P_S–v_S(+2) fits the model of its charge poorly, so its correction is less sure.", "In HSE06 the level to the charge -2 lies well inside the conduction band, and isn't listed.", "In HSE06 and the screened hybrid the charge +2 isn't listed as stable, since it's the lowest only at Fermi levels where the perfect sheet itself traps carriers, or within 0.05 eV of those."], "host_values": {"lattice_constants_Å": {"HSE06": [3.66], "r²SCAN+rVV10": [3.655], "rev-vdW-DF2": [3.683]}, "bonds_in_HSE06_Å": {"Sn–S": [2.56]}, "band_gap_eV": {"HSE06": 2.52, "screened hybrid": 3.58, "r²SCAN+rVV10": 1.95, "rev-vdW-DF2": 1.48, "r²SCAN+rVV10 with spin–orbit coupling": 1.96, "G₀W₀ from r²SCAN, on HSE06's structure": 3.38}, "valence_band_from_the_vacuum_eV": {"HSE06": -7.44, "screened hybrid": -8.03, "r²SCAN+rVV10": -7.11, "rev-vdW-DF2": -6.95, "r²SCAN+rVV10 with spin–orbit coupling": -7.11}, "static_screening_length_in_r²SCAN+rVV10_Å": 46.2, "carriers_trapped_by_the_perfect_sheet": {"about": "In the same cells and methods, the sheet with no defect was searched for a pair of holes or of electrons that traps itself, from joined atoms and broken bonds, and in HSE06 for a single carrier, from a few distortions. A positive depth means that they are lower trapped than in the band, and a negative one that the state is metastable. No barrier to trapping was calculated, and none of this was checked against a measurement.", "states": [{"carriers": "two holes", "structure_in_HSE06": "Of the host's atoms, these have drawn together: S–S from 3.66 to 2.11 Å. Of the host's atoms, these have drawn apart: S–Sn from 2.56 to 3.73 Å and S–Sn from 2.56 to 3.74 Å. The sheet bends by 0.2 Å across the cell.", "transition": "(+2/0)", "above_the_valence_band_eV": {"HSE06": 0.08, "screened hybrid": 0.51, "r²SCAN+rVV10": -0.37}}]}, "formation_energy_eV_per_formula_unit": {"HSE06": -1.36, "r²SCAN+rVV10": -1.38, "rev-vdW-DF2": -1.11}}, "formation_energy_when_neutral_eV": {"from black P and α-S": {"HSE06": 3.25, "r²SCAN+rVV10": 3.49, "rev-vdW-DF2": 2.96}, "on the two limits": "They are lower bounds, since a guest's own compounds with the host's elements may form first, which can raise them by several eV.", "Sn-rich, with P from black P": {"HSE06": 1.89, "r²SCAN+rVV10": 2.11, "rev-vdW-DF2": 1.85}, "S-rich, with P from black P": {"HSE06": 3.25, "r²SCAN+rVV10": 3.49, "rev-vdW-DF2": 2.96}}, "energy_to_part_it_into_its_two_neutral_defects_eV": {"HSE06": 0.99, "r²SCAN+rVV10": 0.99, "rev-vdW-DF2": 0.86}, "charge_with_the_Fermi_level_at_mid_gap": {"HSE06": "+1", "screened hybrid": "+1", "r²SCAN+rVV10": "+1", "rev-vdW-DF2": "+1"}, "charges_stable_within_the_gap": {"HSE06": [1, 0, -1], "screened hybrid": [1, 0, -1]}, "charge_transition_levels": [{"transition": "(+2/+1)", "from_the_vacuum_eV": {"HSE06": -7.38, "screened hybrid": -7.54, "r²SCAN+rVV10": -7.53, "rev-vdW-DF2": -7.29, "r²SCAN+rVV10 with spin–orbit coupling": -7.52}, "above_the_valence_band_eV": {"HSE06": 0.06, "screened hybrid": 0.48, "r²SCAN+rVV10": -0.41, "rev-vdW-DF2": -0.34, "r²SCAN+rVV10 with spin–orbit coupling": -0.41}, "below_the_conduction_band_eV": {"HSE06": 2.46, "screened hybrid": 3.1, "r²SCAN+rVV10": 2.37, "rev-vdW-DF2": 1.83, "r²SCAN+rVV10 with spin–orbit coupling": 2.37}, "notes_on_the_results": {"caution": ["In HSE06 and the screened hybrid the perfect sheet's own level for trapped holes is deeper than this one or within 0.2 eV of it, so in this step the defect holds them little better, if at all."]}}, {"transition": "(+1/0)", "from_the_vacuum_eV": {"HSE06": -5.71, "screened hybrid": -5.82, "r²SCAN+rVV10": -5.82, "rev-vdW-DF2": -5.94, "r²SCAN+rVV10 with spin–orbit coupling": -5.82}, "above_the_valence_band_eV": {"HSE06": 1.73, "screened hybrid": 2.2, "r²SCAN+rVV10": 1.3, "rev-vdW-DF2": 1.01, "r²SCAN+rVV10 with spin–orbit coupling": 1.29}, "below_the_conduction_band_eV": {"HSE06": 0.79, "screened hybrid": 1.38, "r²SCAN+rVV10": 0.66, "rev-vdW-DF2": 0.48, "r²SCAN+rVV10 with spin–orbit coupling": 0.66}}, {"transition": "(0/-1)", "from_the_vacuum_eV": {"HSE06": -5.45, "screened hybrid": -5.47, "r²SCAN+rVV10": -5.43, "rev-vdW-DF2": -5.62, "r²SCAN+rVV10 with spin–orbit coupling": -5.43}, "above_the_valence_band_eV": {"HSE06": 1.99, "screened hybrid": 2.55, "r²SCAN+rVV10": 1.68, "rev-vdW-DF2": 1.32, "r²SCAN+rVV10 with spin–orbit coupling": 1.68}, "below_the_conduction_band_eV": {"HSE06": 0.53, "screened hybrid": 1.03, "r²SCAN+rVV10": 0.27, "rev-vdW-DF2": 0.16, "r²SCAN+rVV10 with spin–orbit coupling": 0.27}}], "agreement_of_the_methods": "HSE06, r²SCAN+rVV10 and rev-vdW-DF2 agree on the sign of the formation energy from the elements, and span 0.53 eV, or 15% of the largest. HSE06, screened hybrid, r²SCAN+rVV10 and rev-vdW-DF2 agree on its charge at mid-gap. From the vacuum, the 4 functionals' (+2/+1) levels span 0.25 eV, or 10% of HSE06's gap. From the vacuum, the 4 functionals' (+1/0) levels span 0.23 eV, or 9% of HSE06's gap. From the vacuum, the 4 functionals' (0/-1) levels span 0.19 eV, or 8% of HSE06's gap.", "states": [{"charge": 2, "method": "HSE06", "net_spin_μB": 1, "structure": "One S lies 0.45 Å beyond the sheet's outer plane of atoms, with 1 P at 2.09 Å and 1 Sn at 2.47 Å. One P lies 0.25 Å outwards and 1.10 Å sideways from a site of S, with 1 S at 2.09 Å and 2 Sn at 2.56 Å. From it, that site's other neighbours are 1 Sn at 4.02 Å. A site of S is empty, and around it Sn–Sn is 3.74, 3.81 and 3.85 Å, against 3.66 Å in the perfect sheet. A site of S is empty, and around it Sn–Sn is 3.79, 3.90 and 4.05 Å, against 3.66 Å in the perfect sheet. The sheet bends by 0.3 Å across the cell.", "largest_moments_μB": ["Sn 0.33", "S 0.16", "S 0.13", "S 0.13", "S 0.12"], "Bader_charges_e": ["S -0.70", "P +0.02"], "one_electron_levels_in_the_gap_eV": {"HSE06": ["0.07: up, filled, 66% on S, 23% on P, 11% on Sn", "0.17: up, filled, 76% on S, 12% on P, 12% on Sn", "1.28: up, filled, 64% on S, 36% on Sn", "0.08: down, filled, 67% on S, 23% on P, 11% on Sn", "0.18: down, filled, 76% on S, 12% on P, 12% on Sn", "2.31: down, empty, 63% on S, 37% on Sn"], "r²SCAN+rVV10 with spin–orbit coupling": ["0.06 (×2): filled", "0.17 (×2): filled", "1.14: filled", "1.73: empty"]}, "charge_correction_eV": 2.38, "nearest_atoms": ["S 0.07 0.52 1.73", "P -0.03 -1.56 1.49", "Sn -0.04 1.66 -0.47", "Sn -3.73 1.63 0.16", "Sn 1.71 -1.70 -0.38", "Sn -1.85 -1.69 -0.32", "Sn 3.85 1.73 -0.28", "Sn -0.03 -5.08 -0.46", "S 0.02 3.68 1.30", "S -0.06 -0.44 -1.85", "S 1.70 -5.75 1.23", "S 5.36 0.56 1.35", "S 3.55 -0.47 -1.48", "S 3.54 -2.64 1.28", "S -1.75 -5.78 1.26", "S -3.60 -2.69 1.37", "S -3.68 -0.55 -1.45", "S 3.62 3.62 1.34", "S 1.90 2.66 -1.59", "S -5.56 0.45 1.58", "S -1.92 2.73 -1.55", "S -1.81 -3.77 -1.63", "S -3.63 3.82 1.55", "S 1.77 -3.77 -1.69"], "next_states_found": [{"higher_by_eV": {"HSE06": 0.25}, "net_spin_μB": 1, "structure": "One P lies 0.08 Å inwards and 0.05 Å sideways from a site of S, with 3 Sn at 2.53 and 2.60 (×2) Å. A site of S is empty, and around it Sn–Sn is 4.11 (×2) and 4.13 Å, against 3.66 Å in the perfect sheet. The two sites are 3.66 Å apart, in one plane of atoms. The sheet bends by 0.2 Å across the cell."}]}, {"charge": 1, "method": "HSE06", "net_spin_μB": 0, "structure": "One P lies 0.10 Å outwards and 0.12 Å sideways from a site of S, with 3 Sn at 2.51, 2.55 and 2.60 Å. A site of S is empty, and around it Sn–Sn is 4.06 and 4.12 (×2) Å, against 3.66 Å in the perfect sheet. The two sites are 3.66 Å apart, in one plane of atoms. The sheet bends by 0.2 Å across the cell.", "Bader_charges_e": ["P -0.62"], "one_electron_levels_in_the_gap_eV": {"HSE06": ["0.08: filled, 70% on S, 19% on P, 10% on Sn", "0.24: filled, 59% on S, 31% on P, 10% on Sn", "0.30: filled, 59% on S, 30% on P, 11% on Sn"], "r²SCAN+rVV10 with spin–orbit coupling": ["0.06 (×2): filled", "0.22 (×2): filled", "0.28 (×2): filled", "1.83 (×2): empty"]}, "charge_correction_eV": 0.6, "nearest_atoms": ["P 0.89 -1.53 1.51", "Sn 0.97 -3.72 0.10", "Sn -0.83 -0.83 -0.19", "Sn 2.75 -0.62 0.01", "Sn -2.94 2.71 -0.29", "Sn 1.18 2.68 -0.40", "S -2.62 0.48 -1.38", "S 0.93 4.59 1.26", "S -2.70 4.61 1.33", "S -4.48 1.58 1.36", "S 2.71 1.65 1.32", "S -0.91 3.59 -1.53", "S 2.79 -2.74 -1.46", "S -2.74 -1.65 1.41", "S 0.91 0.53 -1.57", "S 2.81 -4.81 1.52", "S 4.63 -1.63 1.47", "S -0.95 -4.81 1.48", "S -0.94 -2.82 -1.58"], "next_states_found": [{"higher_by_eV": {"HSE06": 0.72}, "net_spin_μB": 0, "structure": "One S lies 0.39 Å beyond the sheet's outer plane of atoms, with 1 P at 2.09 Å and 1 Sn at 2.48 Å. One P lies 0.18 Å outwards and 1.12 Å sideways from a site of S, with 1 S at 2.09 Å and 2 Sn at 2.55 and 2.59 Å. From it, that site's other neighbours are 1 Sn at 3.99 Å. A site of S is empty, and around it Sn–Sn is 3.66 (×2) and 3.80 Å, against 3.66 Å in the perfect sheet. A site of S is empty, and around it Sn–Sn is 3.80, 3.90 and 4.07 Å, against 3.66 Å in the perfect sheet. Of the host's atoms, these have drawn apart: S–Sn from 2.56 to 3.03 Å. The sheet bends by 0.4 Å across the cell."}]}, {"charge": 0, "method": "HSE06", "net_spin_μB": 1, "structure": "One P lies 0.16 Å sideways from a site of S, with 3 Sn at 2.52, 2.55 and 2.60 Å. A site of S is empty, and around it Sn–Sn is 3.92 (×2) and 4.08 Å, against 3.66 Å in the perfect sheet. The two sites are 3.66 Å apart, in one plane of atoms. The sheet bends by 0.2 Å across the cell.", "largest_moments_μB": ["Sn 0.33", "S 0.16", "S 0.14", "S 0.14", "S 0.12"], "Bader_charges_e": ["P -0.64"], "one_electron_levels_in_the_gap_eV": {"HSE06": ["0.13: up, filled, 69% on S, 21% on P, 11% on Sn", "0.25: up, filled, 57% on S, 33% on P, 10% on Sn", "0.32: up, filled, 60% on S, 30% on P, 11% on Sn", "1.25: up, filled, 63% on S, 37% on Sn", "0.14: down, filled, 69% on S, 21% on P, 11% on Sn", "0.25: down, filled, 57% on S, 33% on P, 10% on Sn", "0.33: down, filled, 60% on S, 29% on P, 11% on Sn", "2.32: down, empty, 62% on S, 37% on Sn"], "r²SCAN+rVV10 with spin–orbit coupling": ["0.12 (×2): filled", "0.23 (×2): filled", "0.30 (×2): filled", "1.12: filled", "1.76: empty"]}, "nearest_atoms": ["P 0.87 -1.52 1.40", "Sn -2.72 2.59 0.16", "Sn 0.96 -3.72 0.03", "Sn -0.87 -0.83 -0.29", "Sn 2.73 -0.61 -0.10", "Sn 1.15 2.71 -0.48", "S -2.68 0.42 -1.39", "S 2.69 1.64 1.22", "S -2.70 -1.71 1.42", "S 0.99 4.60 1.27", "S 4.61 -1.63 1.38", "S 2.81 -4.80 1.46", "S -0.89 3.66 -1.52", "S 2.80 -2.75 -1.54", "S 0.91 0.54 -1.66", "S -0.92 -4.84 1.44", "S -4.60 1.44 1.58", "S -2.65 4.80 1.54", "S -0.93 -2.88 -1.63"], "next_states_found": [{"higher_by_eV": {"HSE06": 0.11}, "net_spin_μB": 1, "structure": "One P lies 0.08 Å outwards and 0.11 Å sideways from a site of S, with 3 Sn at 2.52, 2.56 and 2.59 Å. A site of S is empty, and around it Sn–Sn is 3.80, 3.90 and 4.14 Å, against 3.66 Å in the perfect sheet. The two sites are 3.66 Å apart, in one plane of atoms."}]}, {"charge": -1, "method": "HSE06", "net_spin_μB": 0, "structure": "One P lies 0.20 Å sideways from a site of S, with 3 Sn at 2.52, 2.55 and 2.60 Å. A site of S is empty, and around it Sn–Sn is 3.78, 3.81 and 4.10 Å, against 3.66 Å in the perfect sheet. The two sites are 3.66 Å apart, in one plane of atoms. The sheet bends by 0.3 Å across the cell.", "Bader_charges_e": ["P -0.65"], "one_electron_levels_in_the_gap_eV": {"HSE06": ["0.20: filled, 71% on S, 19% on P, 10% on Sn", "0.27: filled, 55% on S, 35% on P, 10% on Sn", "0.36: filled, 61% on S, 28% on P, 11% on Sn", "1.02: filled, 66% on S, 34% on Sn"], "r²SCAN+rVV10 with spin–orbit coupling": ["0.12 (×2): filled", "0.19 (×2): filled", "0.26 (×2): filled", "0.34 (×2): filled", "0.97 (×2): filled"]}, "charge_correction_eV": 0.58, "nearest_atoms": ["P 0.85 -1.51 1.33", "Sn -2.51 2.46 0.57", "Sn -0.89 -0.83 -0.37", "Sn 0.96 -3.72 -0.02", "Sn 2.71 -0.60 -0.17", "Sn 1.13 2.73 -0.53", "S -2.68 -1.76 1.41", "S 2.67 1.64 1.17", "S -2.72 0.37 -1.41", "S 4.60 -1.62 1.34", "S 2.81 -4.80 1.42", "S 1.04 4.61 1.28", "S 0.92 0.55 -1.73", "S -0.90 -4.86 1.41", "S -0.86 3.72 -1.53", "S 2.81 -2.76 -1.59", "S -0.92 -2.91 -1.67", "S -4.68 1.32 1.73", "S -2.59 4.95 1.69"]}], "lowest_neutral_shapes_of_the_search": [{"method": "r²SCAN+rVV10, roughly, in the small cell", "above_the_lowest_eV": 0.0, "net_spin_μB": 1, "structure": "One P lies 0.15 Å sideways from a site of S, with 3 Sn at 2.53, 2.55 and 2.60 Å. A site of S is empty, and around it Sn–Sn is 3.86, 3.89 and 4.03 Å, against 3.66 Å in the perfect sheet. The two sites are 3.65 Å apart, in one plane of atoms."}, {"method": "r²SCAN+rVV10, roughly, in the small cell", "above_the_lowest_eV": 0.89, "net_spin_μB": 1, "structure": "One S lies 0.39 Å beyond the sheet's outer plane of atoms, with 1 P at 2.11 Å and 1 Sn at 2.49 Å. One P lies 0.08 Å outwards and 1.03 Å sideways from a site of S, with 1 S at 2.11 Å and 2 Sn at 2.55 and 2.60 Å. From it, that site's other neighbours are 1 Sn at 3.49 Å. A site of S is empty, and around it Sn–Sn is 3.64, 3.71 and 3.77 Å, against 3.66 Å in the perfect sheet. A site of S is empty, and around it Sn–Sn is 3.86 (×2) and 4.02 Å, against 3.66 Å in the perfect sheet. The sheet bends by 0.2 Å across the cell."}], "run_times": ["r²SCAN+rVV10 single point in our DFT code (36 atoms): 12 s on 4 vCPUs (AMD EPYC).", "r²SCAN+rVV10 rough relaxations of the search, up to eight in turn, in our DFT code, 12 runs (35 atoms): 64 to 958 s each on 4 vCPUs (AMD EPYC 9755).", "relaxations with a learned potential, and not DFT (35 atoms): 8 s on one shared H100.", "r²SCAN+rVV10 single point in our DFT code, 7 runs (107 to 108 atoms): 27 to 189 s each on 16 vCPUs (AMD EPYC, AMD EPYC 9755).", "r²SCAN+rVV10 relaxation in our DFT code, 8 runs (107 atoms): 129 to 360 s each on 16 vCPUs (AMD EPYC 9755).", "HSE06 single point in our DFT code (108 atoms): 14 s on one H100.", "HSE06 relaxation in our DFT code, 17 runs (107 atoms): 14 to 28 s each on one H100.", "HSE06 search for a lower electronic state in our DFT code, 5 runs (107 atoms): 24 to 33 s each on one H100.", "r²SCAN+rVV10 search for a lower electronic state in our DFT code, 5 runs (107 atoms): 229 to 332 s each on 16 vCPUs (AMD EPYC 9755).", "screened hybrid single point in our DFT code (108 atoms): 26 s on one H200.", "screened hybrid single point with a search for a lower electronic state in our DFT code, 5 runs (107 atoms): 34 to 75 s each on one H100.", "rev-vdW-DF2 single point in our DFT code (108 atoms): 23 s on 16 vCPUs (AMD EPYC).", "rev-vdW-DF2 relaxation with a search for a lower electronic state in our DFT code, 5 runs (107 atoms): 136 to 425 s each on 16 vCPUs (AMD EPYC 9755).", "r²SCAN+rVV10 spin–orbit single point in our DFT code (108 atoms): 13 s on one H200.", "r²SCAN+rVV10 spin–orbit single point with a search for a lower electronic state in our DFT code, 5 runs (107 atoms): 11 to 25 s each on one H100."]}